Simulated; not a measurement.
{"formula": "C12H5Cl5", "space_group": "P-1", "property": "band gap", "method": {"name": "HSE06, without phonons or spin–orbit coupling, but for the values that name the coupling", "program": "dft", "known_error": "In our tests on crystals of molecules or rare-gas atoms, HSE06's gap was 2 to 4.6 eV narrower than our G₀W₀'s and 3.8 narrower than one measured band gap, though 0.3 above one edge of absorption."}, "notes": ["HSE06's band edges were sought on its k-mesh, at points where the ground state's bands lie at or near their edges, and where its own levels pointed to a narrower gap. So a place that symmetry doesn't fix is usually taken from those bands, and is only rough.", "Coordinates of k are in the reciprocal axes of the conventional cell."], "structure": {"cell": {"a": 6.651, "b": 7.866, "c": 11.992, "alpha": 89.87, "beta": 76.73, "gamma": 84.56}, "sites": [["C", "2i", 0.0493, 0.1875, 0.2838], ["C", "2i", 0.0487, 0.2269, 0.4855], ["C", "2i", 0.1399, 0.1183, 0.1666], ["C", "2i", 0.1432, 0.1586, 0.3762], ["C", "2i", 0.1441, 0.677, 0.4974], ["C", "2i", 0.1414, 0.7129, 0.6959], ["C", "2i", 0.1581, 0.2301, 0.075], ["C", "2i", 0.1921, 0.9431, 0.1459], ["C", "2i", 0.2289, 0.1648, 0.9641], ["C", "2i", 0.2386, 0.6472, 0.5882], ["C", "2i", 0.2591, 0.8832, 0.0336], ["C", "2i", 0.2797, -0.0085, 0.9411], ["H", "2i", 0.1178, 0.366, 0.0901], ["H", "2i", 0.1754, 0.8543, 0.2156], ["H", "2i", 0.2162, 0.6893, 0.7667], ["H", "2i", 0.3348, 0.9428, 0.8542], ["H", "2i", 0.388, 0.5732, 0.5745], ["Cl", "2i", 0.1708, 0.199, 0.5964], ["Cl", "2i", 0.2533, 0.3024, 0.8497], ["Cl", "2i", 0.2664, 0.5932, 0.3633], ["Cl", "2i", 0.3155, 0.6656, 0.0061], ["Cl", "2i", 0.3838, 0.0449, 0.357]], "relaxed_in": "r²SCAN+rVV10", "starting_structure": "a measured one from the Crystallography Open Database"}, "values": {"band_gap_eV": 4.36, "gap_type": "indirect", "valence_top_at": "near k = (−0.03, 0.27, 0.31)", "conduction_bottom_at": "zone-boundary point k = (0.5, 0.5, 0.5)", "least_direct_gap_eV": 4.47, "least_direct_gap_at": "near k = (0.31, 0.17, 0.5)", "band_gap_with_spin_orbit_eV": 4.36}, "ground_state": {"method": "r²SCAN+rVV10", "program": "dft", "energy_above_hull_meV_per_atom": 226, "band_gap_eV": 3.62, "magnetic_order": "none"}, "notes_on_the_results": {"notes": ["Spin–orbit coupling doesn't change the gap in r²SCAN on this structure, and so is taken not to change HSE06's.", "The remaining notes are on the crystal's structure and ground state.", "Its volume ends 5% smaller than in the measured structure from which it began. The calculation leaves out thermal and zero-point expansion."]}, "run_times": {"this_property": ["HSE06 single point with band energies (44 atoms, 12 k-points, bands at 8 k-points): 43 s on 32 vCPUs (Intel Xeon).", "r²SCAN single point, 2 runs (44 atoms): 8 s (18 k-points) and 15 s (72 k-points) on 16 vCPUs (AMD EPYC).", "r²SCAN single point with band energies, 2 runs (44 atoms, 18 k-points): 14 s (bands at 52 k-points) and 42 s (bands at 104 k-points) on 16 vCPUs.", "r²SCAN+SOC single point with band energies (44 atoms, 18 k-points, with a search for the band edges over many further k-points): 17 s on 16 vCPUs (AMD EPYC).", "Together these used 49 vCPU-minutes.", "Of these, the runs added for a study of the band edges with spin–orbit coupling (methods run: r²SCAN, r²SCAN+SOC) used 26 vCPU-minutes.", "A calculation may also rest on runs that weren't added for it."]}}